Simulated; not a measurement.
{"formula": "Tl2PuSe3", "space_group": "P2_1/m", "property": "relaxed structure and formation energy", "method": {"name": "r²SCAN+rVV10", "program": "dft", "known_error": "On compounds of Pa to Cm in our tests, with or without rVV10, it missed over 50 measured formation enthalpies by 0.07 to 0.08 eV per atom and 147 volumes by 2.2% on average."}, "notes": ["A learned potential took the relaxation's first steps, and DFT finished it. No distortion of lower symmetry was looked for, except any that an order of spins or orbitals brings, so the crystal may be unstable against one.", "The values with spin–orbit coupling rest on a further run, with no atom moved and the spins started along c. All the others leave it out. With Pa to Cm we haven't tested the coupling's effect on the formation energy against measurement, and it can differ much between functionals and between programs.", "The hull is built from a list of measured and predicted phases of these elements, in the same method. Most of those were relaxed by a learned potential and then loosely by DFT, which in a few left the potential's cell as it was.", "In our tests the cohesive energies of Th to Cm missed by up to 1 eV per atom.", "Without spin–orbit coupling, which lowers free atoms of Tl, Pb, Bi and Po, the cohesive energy is too high.", "The density takes Pu's mass number as 244.", "A label such as Tl1 counts that element's sites, in the structure's order.", "A partly filled 5f shell has several states in r²SCAN, and a calculation can end in one that is up to 0.1 eV per atom above the lowest, with another gap and another ranking of the magnetic orders.", "The moments on plutonium are the spins alone, without the orbital moment, which opposes the spin and is usually as large or larger. The real moments on plutonium, and their order, may be quite different, or they may vanish. With five 5f electrons plutonium's real moment is about 1 μB at most, and with six it is zero, so a larger spin here doesn't mean a larger real moment.", "Plutonium has no stable isotope, so this crystal is radioactive.", "r²SCAN+rVV10 can choose the wrong magnetic order, or give one to a crystal that really has none."], "caution": "Some of these results are doubtful; see the notes after them.", "structure": {"cell": {"a": 8.043, "b": 4.231, "c": 10.628, "beta": 94.02}, "sites": [["Tl", "2e", 0.0702, 0.25, 0.164], ["Tl", "2e", 0.7576, 0.25, 0.5058], ["Pu", "2e", 0.4182, 0.25, 0.8324], ["Se", "2e", 0.1231, 0.25, 0.6869], ["Se", "2e", 0.4479, 0.25, 0.3052], ["Se", "2e", 0.7019, 0.25, 0.0131]], "relaxed_in": "r²SCAN+rVV10", "before_relaxation": {"source": "a calculated one from the Open Quantum Materials Database", "space_group": "P2_1/m", "cell": {"a": 8.117, "b": 4.24, "c": 10.946, "beta": 94.4}, "sites": [["Tl", "2e", 0.0664, 0.25, 0.1628], ["Tl", "2e", 0.7519, 0.25, 0.4958], ["Pu", "2e", 0.4187, 0.25, 0.8376], ["Se", "2e", 0.1258, 0.25, 0.6907], ["Se", "2e", 0.4473, 0.25, 0.2948], ["Se", "2e", 0.6972, 0.25, 0.0133]]}}, "values": {"formation_energy_eV_per_atom": -1.04, "energy_above_hull_meV_per_atom": 23, "cohesive_energy_eV_per_atom": 3.79, "band_gap_eV": 0.22, "gap_is_direct": false, "least_direct_gap_eV": 0.24, "density_g_per_cm3": 8.19, "volume_Å3_per_atom": 30.07, "magnetic_order": "antiferromagnetic", "kind_of_order_is_decided_in_this_method": true, "net_moment_μB_per_formula_unit": 0.0, "formation_energy_with_spin_orbit_eV_per_atom": -1.004, "band_gap_with_spin_orbit_eV": 0.22, "dimensions_of_bonding": 3, "is_polar": false, "nearest_neighbours_Å": {"Pu–Se": 2.74, "Tl–Se": 3.12}, "neighbours": {"Tl1": "6 Se at 3.12 to 3.44 Å [TlSe₆ octahedron, uneven bonds, angles 75 to 104°]", "Tl2": "6 Se at 3.14 to 3.42 Å [TlSe₆ octahedron, angles 76 to 99°]", "Pu": "6 Se at 2.74 to 2.89 Å [PuSe₆ octahedron, angles 84 to 97°]", "Se1": "1 Pu at 2.74 Å and 5 Tl (2 at 3.12, 2 at 3.14 and 1 at 3.40 Å)", "Se2": "2 Pu at 2.83 Å (97° apart) and 4 Tl (1 at 3.16, 1 at 3.29 and 2 at 3.42 Å)", "Se3": "3 Pu (1 at 2.88 and 2 at 2.89 Å) and 3 Tl (1 at 3.27 and 2 at 3.44 Å)"}, "lowest_mixture_of_other_formulas": [{"formula": "Tl4PuSe4", "space_group": "C2/m", "share_of_atoms": 0.75, "formation_energy_eV_per_atom": -0.864, "structure_is_from": "Alexandria"}, {"formula": "PuSe2", "space_group": "P2_1/c", "share_of_atoms": 0.25, "formation_energy_eV_per_atom": -1.658, "structure_is_by_analogy": true}], "energy_above_that_mixture_meV_per_atom": 23}, "notes_on_the_results": {"notes": ["Through its 6 Se, Tl1 shares edges with 7 Tl and 5 Pu, and corners with 3 Tl (Tl–Se–Tl 165 to 167°) and 3 Pu. Through its 6 Se, Tl2 shares edges with 9 Tl and 3 Pu, and corners with 3 Tl (Tl–Se–Tl 165 to 167°) and 3 Pu. Through its 6 Se, Pu shares edges with 8 Tl and 4 Pu, and corners with 6 Tl.", "The formation energy is relative to hcp Tl, distorted δ-Pu (not its usual form, antiferromagnetic in r²SCAN+rVV10, unlike the real metal) and trigonal Se.", "Another structure of this formula, one from Alexandria in space group C2/m, lies 7 meV per atom below the crystal. That structure has a formation energy of −1.047 eV per atom and 29.8 Å³ per atom, and is listed with 12 atoms in its primitive cell. On its own mesh of k-points, that structure's gap is 0.1 eV in r²SCAN+rVV10 (a full calculation may find another magnetic order, and a gap that differs by about 1 eV).", "In its magnetic order, a distortion strains the crystal by up to 0.4% and shifts atoms by up to 0.01 Å, which is averaged out in the structure that is given.", "Its gap is called direct or indirect in the zone of the magnetic cell, which is twice as large as the crystal's primitive cell and folds its bands. r²SCAN puts the filled 5f levels of plutonium too high and the empty ones too low, so the real gap may be much wider than r²SCAN's.", "Spin–orbit coupling changes the gap by at most a third, and on average narrows the direct gaps by under a third of the least one, so the bands are taken not to be inverted by it. Its band edges weren't searched for again with spin–orbit coupling, so its gap with that may be too wide."]}, "run_times": {"relaxation_and_ground_state": ["The learned potential PET-OMat, first guess at the structure, which DFT may not use (12 atoms): 10 s on 4 vCPUs (AMD EPYC).", "r²SCAN+rVV10 single point (12 atoms, 30 k-points, spin-polarised): 2.9 min on 4 vCPUs (Intel Xeon).", "r²SCAN+rVV10 single point, 18 runs (spin-polarised): from 43 s (12 atoms, 120 k-points, light settings) to 15 min (24 atoms, 54 k-points, light settings) on 16 vCPUs, summing to 55 min.", "r²SCAN+rVV10 relaxation, 4 runs (spin-polarised): from 3.2 min (12 atoms, 240 k-points, 6 steps) to 38 min (24 atoms, 120 k-points, 2 steps) on 16 vCPUs, summing to 60 min.", "r²SCAN+rVV10 relaxation, 2 runs (24 atoms, spin-polarised): 18 min (60 k-points, 2 steps) and 30 min (36 k-points, 7 steps) on 32 vCPUs (Intel Xeon).", "r²SCAN+rVV10 relaxation, with its SCF unconverged, 2 runs (24 atoms, spin-polarised): 2.5 min (36 k-points) and 11 min (60 k-points) on 16 vCPUs.", "r²SCAN+rVV10 single point with band energies, 4 runs (24 atoms, spin-polarised): from 14 min (18 k-points, bands at 13 k-points) to 37 min (60 k-points, bands at 112 k-points) on 16 vCPUs, summing to 98 min.", "r²SCAN+rVV10+SOC single point with band energies (24 atoms, 18 k-points, bands at 13 k-points): 42 min on 32 vCPUs (Intel Xeon).", "Together these used 108 vCPU-hours."]}}